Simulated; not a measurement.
{"formula": "Na2Ni(C5O5)2·6H2O", "space_group": "P-1", "property": "refractive index and optical absorption", "method": {"name": "r²SCAN+U+rVV10 by independent particles, moved to HSE06's gap, without excitons, local fields, phonons or spin–orbit coupling", "program": "dft", "known_error": "We have no test on magnets, and in our tests on 54 other crystals with direct gaps over 1.2 eV, it missed the refractive index measured below the gap by 3% on average."}, "notes": ["In a magnet one shift for all transitions is crude, and those within an ion's own shell, which colour many such crystals, are missing.", "The onsets share the error of HSE06's gap. In our tests on 44 magnetic insulators of 3d metals, HSE06 missed the measured gap, mostly an edge of absorption, by 0.7 eV on average, and was usually too wide.", "Coordinates of k are in the reciprocal axes of the conventional cell.", "The remaining notes are on the crystal's structure and ground state.", "In our tests on oxides of divalent Mn or Ni, the gap in r²SCAN with a U was mostly too narrow, by up to 1.8 eV.", "r²SCAN+U+rVV10 can choose the wrong magnetic order, or give one to a crystal that really has none."], "caution": "The crystal's structure or ground state is in some doubt; see the notes after the results.", "structure": {"cell": {"a": 6.747, "b": 7.851, "c": 8.538, "alpha": 101.85, "beta": 111.25, "gamma": 97.2}, "sites": [["Na", "2i", 0.2436, 0.0065, 0.4953], ["Ni", "1a", 0, 0, 0], ["H", "2i", 0.1384, 0.3221, 0.595], ["H", "2i", 0.1321, 0.2496, 0.7509], ["H", "2i", 0.2822, 0.8739, 0.808], ["H", "2i", 0.3073, 0.8146, 0.0465], ["H", "2i", 0.3186, 0.7383, 0.6615], ["H", "2i", 0.4159, 0.0213, 0.1311], ["C", "2i", 0.1856, 0.318, 0.252], ["C", "2i", 0.1893, 0.3505, 0.093], ["C", "2i", 0.258, 0.4882, 0.385], ["C", "2i", 0.28, 0.5372, 0.1227], ["C", "2i", 0.3264, 0.6259, 0.3072], ["O", "2i", 0.0922, 0.215, 0.6251], ["O", "2i", 0.1217, 0.1636, 0.261], ["O", "2i", 0.118, 0.2289, 0.9518], ["O", "2i", 0.264, 0.5146, 0.5354], ["O", "2i", 0.2884, 0.9357, 0.034], ["O", "2i", 0.3065, 0.6074, 0.0125], ["O", "2i", 0.3464, 0.8651, 0.722], ["O", "2i", 0.4059, 0.7857, 0.3819]], "relaxed_in": "r²SCAN+U+rVV10 (U = 2.4 eV on Ni)", "starting_structure": "a measured one from the Crystallography Open Database"}, "values": {"refractive_index_at_long_wavelengths": 1.9, "electronic_permittivity": 3.61, "refractive_index_at_589_nm": 2.16, "refractive_index_at_589_nm_by_polarisation": {"at 21° from a": 1.48, "at 41° from c": 2.4, "at 49° from c": 2.46}, "birefringence_at_long_wavelengths": 0.639, "birefringence_at_589_nm": 0.978, "abbe_number": null, "onset_of_direct_absorption_at_1_per_μm_eV": 2.72, "onset_above_band_gap_eV": 0.04, "onset_of_direct_absorption_at_10_per_μm_eV": 2.79, "direct_absorption_at_589_nm_per_μm": 0, "efficiency_of_an_ideal_solar_cell_0.5_μm_thick_by_direct_absorption_percent": 8.4}, "ground_state": {"method": "r²SCAN+U+rVV10", "program": "dft", "energy_above_hull_meV_per_atom": 163, "magnetic_order": "ferromagnetic", "kind_of_order_is_decided_in_this_method": false}, "notes_on_the_results": {"notes": ["Every transition is moved up by 0.61 eV, which makes the least direct gap 2.69 eV, as in HSE06. That is also its band gap, to within 0.02 eV.", "The transition across r²SCAN+U+rVV10's least direct gap, at the zone-boundary point k = (0.5, 0, −0.5), is forbidden or nearly so: its Kane energy 2|p|²/m is under 0.01 eV. The first transition at that point whose mean Kane energy is 1 eV or more lies 0.06 eV higher. But absorption is strong just above that gap, so the transition across the least direct gap doesn't describe the edge.", "Some polarisation reaches 1 per μm at 2.71 eV, and at 3.18 eV all of them do, a spread of 0.47 eV. The first polarisation lies at 44° from b and the last at 23° from a, 85° apart.", "Up to 10 eV, the mean ε₂, smoothed by 0.1 eV, has peaks of 9.1 at 3.0 eV and 3.7 at 6.6 eV.", "The mean index rises by 0.4251 from 656 to 486 nm, for an Abbe number of 2.7, which doesn't count, since the crystal absorbs at or near those wavelengths.", "Sunlight (AM1.5G) offers 4.2 mA/cm² above the band gap of 2.68 eV, of which a film 500 nm thick on a mirror, with no reflection at its front, absorbs 3.8. With only the radiative loss of a perfect absorber with that gap, a film's efficiency would be 8.4%.", "The remaining notes are on the crystal's structure and ground state.", "The magnetic order is undecided, since the lowest states are too close to rank with confidence."]}, "run_times": {"this_property": ["HSE06 single point with band energies (41 atoms, 18 k-points, bands at 7 k-points, spin-polarised): 46 s on 16 vCPUs (AMD EPYC).", "r²SCAN+U+rVV10 single point with independent-particle optics (41 atoms, 120 k-points, 60-point k-mesh for the optics, 197 bands, k·p interpolation between the k-points, spin-polarised): 90 s on 16 vCPUs (AMD EPYC).", "r²SCAN+U+rVV10 single point with independent-particle optics (41 atoms, 120 k-points, 1 k-point for the optics, 59 empty bands, spin-polarised): 3.6 min on 16 vCPUs (Intel Xeon).", "Together these used 94 vCPU-minutes."]}}